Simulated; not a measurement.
{"formula": "Sc2WIr5B2", "space_group": "P4/mbm", "property": "Bader charges", "method": {"name": "r²SCAN, with Bader's analysis of the density", "program": "our DFT code", "known_error": "In our tests on over 100 crystals, our DFT code's and VASP's mean charges of an element differed by 0.01 e in the median, and by about 0.3 e at most, in perchlorates, where our DFT code's match a calculation with all the electrons."}, "notes": ["Sites are numbered by element in the order of the structure's list, and are given only where an element's atoms differ by 0.05 e or more.", "A Bader charge is not an oxidation state: in a salt it's usually smaller, and in an alloy it also counts how the atoms share the space.", "Our own script averages the atoms' charges, and gives any maximum of the density on a bond between two like atoms of a non-metal or metalloid to those atoms.", "Electrons between the atoms, as in an electride, count as an atom's unless the density has a maximum there.", "The values leave out spin–orbit coupling."], "structure": {"cell": {"a": 9.195, "c": 3.266}, "sites": [["Sc", "4g", 0.1763, 0.6763, 0], ["W", "2a", 0, 0, 0], ["Ir", "2c", 0, 0.5, 0.5], ["Ir", "8j", 0.0722, 0.2179, 0.5], ["B", "4g", 0.3812, 0.8812, 0]], "relaxed_in": "r²SCAN", "starting_structure": "a calculated one from the Alexandria database"}, "values": {"mean_charges_e": {"Sc": 1.71, "W": 1.09, "Ir": -0.89, "B": -0.04}, "charges_of_unlike_sites_e": {"Ir1": -0.73, "Ir2": -0.93}, "mean_basin_volumes_Å3": {"Sc": 9.4, "W": 13.6, "Ir": 18.3, "B": 7.2}}, "ground_state": {"method": "r²SCAN", "program": "our DFT code", "energy_above_hull_meV_per_atom": 70, "magnetic_order": "none"}, "run_times": {"this_property": ["Our DFT code, r²SCAN single point with Bader charges (20 atoms, 324 k-points): 45 s on 16 vCPUs (Intel Xeon)."]}}